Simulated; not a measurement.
{"fragment": "cyclo[CH2CH2CH2CH2CH2]", "formula": "C5H10", "face": "PtSi(011)", "about": "Part of a network of reactions for the thermal atomic layer deposition of PtSi on itself. The slab was cut from the crystal at rev-vdW-DF2's lattice (a = 5.657, b = 3.626, c = 5.967 Å), and is 8.2 Å thick, with its lowest 50% of atoms held and Si outermost. In rev-vdW-DF2 it had the lowest surface energy of 37 endings of 9 low-index faces that aren't polar, each in its smallest cell, at chemical potentials midway between those of the film's equilibria with its two neighbouring solids. In rev-vdW-DF2's tests of this slab with Cl, CO and an adatom, a finer k-mesh than the energies' moved an energy of adsorption by up to 0.02 eV (1.4%), and more held layers by 0.11 eV (9.7%), where the percentages are of those energies' mean size.", "method": "Plane-wave PAW DFT. rev-vdW-DF2 made the structures and vibrations, from starts that learned potentials proposed, and r²SCAN+rVV10, optB88-vdW and RPBE are single points on those structures. optB88-vdW is close kin to rev-vdW-DF2, so their agreement shows little, and RPBE has no dispersion, so it binds large fragments too weakly. A star marks what is adsorbed. Each fragment is alone in its cell on a clean face, where a film that grows is crowded and rough. Energies are electronic, with no zero-point energy unless they say so. The slab is Pt48Si48, with its lowest 48 atoms held, in a cell of 1.58 nm² by 25 Å, with a dipole correction. Its k-mesh is 2×2 shifted for structures and 2×2 shifted for energies, which are extrapolated from a Gaussian smearing of 0.2 eV. Each energy had a search for lower electronic states. rev-vdW-DF2's also tested for a magnet, and the other methods have spin only where it found one. Free molecules and solids were relaxed in rev-vdW-DF2 too, in cells and meshes of their own, and each method has one cutoff for them and the slab. Atoms count as bonded within 1.22 times the sum of their covalent radii plus 0.1 Å, and hollows of different stacking aren't told apart. Wavenumbers are with the slab held still, so by the reduced mass the stretch of a bond to one of its atoms is too low, by up to about half where that atom is much the lighter.", "search": "The learned potential PET-MAD relaxed 112 starts, which were made by docking it at random sites. It then tried 96 changes to the lowest. Another learned potential relaxed 144 more starts. DFT relaxed 5 of the proposed structures.", "known_errors": ["Against 9 binding energies of H, O and small molecules on Ru, Rh and Ir, derived from measurements, the mean absolute error was 0.33 eV (29% of the mean size) in rev-vdW-DF2, 0.49 (43%) in r²SCAN+rVV10, 0.33 (29%) in optB88-vdW and 0.29 (25%) in RPBE. In rev-vdW-DF2, all of them were too strong. RPBE's error is mostly that of NH₃ and two alkanes, which it binds too weakly or not at all. In rev-vdW-DF2, 7 differences between them of over 0.2 eV (0.61 on average) were 25% off, and 100% had the right sign. So rev-vdW-DF2 missed our pass mark (0.2 eV and 25%, with differences under 50% off and 85% right in sign). Trends between faces are barely tested. No measured case had a halogen, a precursor or a large ligand, or was on Mo or a compound.", "A random 75 early fragments were searched again, about three times as hard and from another seed. In rev-vdW-DF2 that found a state over 0.1 eV lower (3% of a mean formation energy) in 6 of them, by at most 0.8 eV. The larger ones among them had had about 50 to 65 starts on PET-MAD, where later ones have 112."], "adsorption_energy_eV": {"reaction": "cyclo[CH2CH2CH2CH2CH2](g) → cyclo[CH2CH2CH2CH2CH2]*", "rev-vdW-DF2": -0.43, "r²SCAN+rVV10": -0.47, "optB88-vdW": -0.53, "RPBE": 0.26, "range": "0.79 eV, 187% of their mean size (0.10 eV without RPBE)", "signs": "differ, but only by RPBE's"}, "formation_energy_eV": {"reaction": "5 CH4(g) → cyclo[CH2CH2CH2CH2CH2]* + 5 H2(g)", "rev-vdW-DF2": 3.03, "r²SCAN+rVV10": 3.45, "optB88-vdW": 2.94, "RPBE": 4.36, "range": "1.42 eV, 41% of their mean size (0.51 eV without RPBE)", "signs": "agree"}, "desorption": {"about": "Whole, by detailed balance with an ideal gas, assuming that every collision sticks with no barrier, on 15 sites a nm². It may react sooner. The adsorbate's atoms vibrate harmonically on a rigid slab, with imaginary modes and those under 50 cm⁻¹ raised to that, which understates the entropy of what is loosely bound.", "°C": [200, 300, 400], "rev-vdW-DF2_zero_point_change_on_adsorbing_eV": 0.0, "free_energy_of_adsorption_at_10_Pa_eV": {"rev-vdW-DF2": [0.72, 0.95, 1.18], "r²SCAN+rVV10": [0.67, 0.9, 1.13], "optB88-vdW": [0.62, 0.84, 1.07]}, "log10_rate_constant_per_s": {"rev-vdW-DF2": [11.7, 12.3, 12.7], "r²SCAN+rVV10": [11.2, 11.9, 12.4], "optB88-vdW": [10.5, 11.4, 11.9], "range": [1.2, 0.9, 0.8]}, "unbound_at_this_structure_or_too_weakly_bound_for_a_rate_in": ["RPBE"]}, "in_rev-vdW-DF2": {"bonded": "no bond to the slab", "bonds_to_the_slab_Å": "none, and the nearest contact is 2.92 Å", "own_bonds_Å": {"C1–C4": 1.53, "C4–C7": 1.53, "C7–C10": 1.55, "C1–C13": 1.54, "C10–C13": 1.56}, "bader_charge_e": -0.05, "bader_charges_e": {"C1": 0.03, "C4": 0.04, "C7": 0.03, "C10": 0.03, "C13": 0.03}, "work_function_eV": {"clean": 5.07, "with_it": 4.97}, "largest_move_of_a_slab_atom_Å": 0.02, "wavenumbers_cm-1": "26 36 49 58 72 75 100 268 532 601 740 797 842 869 884 892 937 967 1013 1027 1132 1160 1174 1194 1236 1261 1271 1285 1297 1299 1424 1427 1432 1435 1455 2880 2898 2920 2929 2940 2955 2963 2976 2981 2992", "poses_and_their_eV_above_it_on_the_structures_mesh": [["no bond to the slab", 0.0], ["no bond to the slab", 0.02]], "structure_Å": "C1 0.00 0.00 2.83; H2 -0.03 1.02 3.24; H3 0.17 0.09 1.74; C4 -1.29 -0.79 3.08; H5 -1.60 -0.69 4.13; H6 -2.13 -0.46 2.45; C7 -0.86 -2.24 2.79; H8 -1.53 -2.99 3.21; H9 -0.85 -2.39 1.69; C10 0.59 -2.34 3.33; H11 0.60 -2.84 4.31; H12 1.23 -2.94 2.66; C13 1.10 -0.88 3.46; H14 1.22 -0.61 4.52; H15 2.08 -0.73 2.98"}, "run_times": ["a search for a fragment's poses with the learned potential PET-MAD (111 atoms): 588 s on 16 vCPUs (AMD EPYC).", "relaxations with a learned potential, and not DFT (111 atoms): 32 s on one shared H100.", "rev-vdW-DF2 relaxation of a slab, 6 runs (96 to 111 atoms): 43 to 1,652 s each on 16 vCPUs (AMD EPYC, Intel Xeon).", "rev-vdW-DF2 single point on a slab, with a search for lower electronic states, 3 runs (96 to 111 atoms): 25 to 1,042 s each on 16 vCPUs (AMD EPYC, Intel Xeon).", "r²SCAN+rVV10 single point on a slab, with a search for lower electronic states, 2 runs (96 to 111 atoms): 137 to 526 s each on 16 vCPUs (AMD EPYC, Intel Xeon).", "optB88-vdW single point on a slab, with a search for lower electronic states, 2 runs (96 to 111 atoms): 42 to 130 s each on 16 vCPUs (AMD EPYC, Intel Xeon).", "RPBE single point on a slab, with a search for lower electronic states, 2 runs (96 to 111 atoms): 25 to 146 s each on 16 vCPUs (AMD EPYC, Intel Xeon).", "rev-vdW-DF2 force constants of an adsorbate by finite differences in the DFT code, 3 runs (111 atoms): 907 to 2,029 s each on 16 vCPUs (AMD EPYC, Intel Xeon)."]}